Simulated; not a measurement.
{"formula": "Y2ScIr2", "space_group": "C2/m", "property": "relaxed structure and formation energy", "method": {"name": "r²SCAN", "program": "our DFT code", "known_error": "On alloys and other crystals with few anions or none in our tests, it missed measured formation enthalpies by 0.05 eV per atom and volumes by 1.5% on average. Its competing phases and elements may have used any of our builds. Put on one zero, their energies agreed within 0.13 meV per atom in nine of ten, but about one magnetic run in fifty ended in another state."}, "notes": ["A learned potential took the relaxation's first steps, and DFT finished it. No distortion of lower symmetry was looked for, except any that an order of spins or orbitals brings, so the crystal may be unstable against one.", "The values with spin–orbit coupling rest on a further run, with no atom moved. All the others leave it out. In our tests on six compounds, our DFT code and VASP differed by 0.01 eV per atom on average in the coupling's effect on the formation energy.", "The hull is built from a list of measured and predicted phases of these elements, in the same method. Most of those were relaxed by a learned potential and then loosely by DFT, which in a few left the potential's cell as it was.", "In our tests the cohesive energies of 22 transition metals missed by 0.4 eV per atom on average, and a compound carries its elements' errors in proportion.", "The states at the Fermi level are averaged over about 0.1 eV.", "A label such as Y1 counts that element's sites, in the structure's order.", "The formation energy is relative to hcp Y (ferromagnetic in r²SCAN, unlike the real metal; the moments lower that metal by about 40 meV per Y atom), hcp Sc (ferromagnetic in r²SCAN, unlike the real metal; the moments lower that metal by about 40 meV per Sc atom) and fcc Ir.", "Our list of phases has no other structure of this formula, so none was compared."], "structure": {"cell": {"a": 11.438, "b": 4.196, "c": 10.36, "beta": 118.41}, "sites": [["Y", "4i", 0.0242, 0, 0.1919], ["Y", "4i", 0.1816, 0, 0.5962], ["Sc", "4i", 0.2901, 0, 0.1277], ["Ir", "4i", 0.3641, 0, 0.9174], ["Ir", "4i", 0.4705, 0, 0.6075]], "relaxed_in": "r²SCAN", "before_relaxation": {"source": "a calculated one from the Alexandria database", "space_group": "C2/m", "cell": {"a": 11.486, "b": 4.214, "c": 10.414, "beta": 118.65}, "sites": [["Y", "4i", 0.0242, 0, 0.1916], ["Y", "4i", 0.1815, 0, 0.5964], ["Sc", "4i", 0.2904, 0, 0.1286], ["Ir", "4i", 0.364, 0, 0.918], ["Ir", "4i", 0.4707, 0, 0.6091]]}}, "values": {"formation_energy_eV_per_atom": -0.855, "energy_above_hull_meV_per_atom": 57, "cohesive_energy_eV_per_atom": 6.16, "band_gap_eV": 0.0, "states_at_fermi_level_per_eV_per_atom": 0.49, "unenhanced_sommerfeld_coefficient_mJ_per_K2_per_mol_of_atoms": 1.16, "density_g_per_cm3": 9.22, "volume_Å3_per_atom": 21.87, "magnetic_order": "none", "formation_energy_with_spin_orbit_eV_per_atom": -0.841, "band_gap_with_spin_orbit_eV": 0.0, "states_at_fermi_level_with_spin_orbit_per_eV_per_atom": 0.52, "dimensions_of_bonding": 3, "is_polar": false, "nearest_neighbours_Å": {"Ir–Ir": 2.62, "Sc–Ir": 2.64, "Y–Ir": 2.9}, "neighbours": {"Y1": "6 Ir (2 at 2.93, 2 at 2.95 and 2 at 3.30 Å), 4 Sc (2 at 3.21, 1 at 3.41 and 1 at 3.54 Å) and 4 Y (2 at 3.68, 1 at 3.69 and 1 at 3.75 Å)", "Y2": "6 Ir at 2.90 to 3.25 Å, 2 Sc at 3.44 Å and 6 Y at 3.65 to 3.71 Å", "Sc": "4 Ir (2 at 2.64, 1 at 2.69 and 1 at 2.81 Å), 2 Sc at 3.15 Å and 6 Y at 3.21 to 3.54 Å", "Ir1": "3 Sc (2 at 2.64 and 1 at 2.69 Å), 1 Ir at 2.74 Å and 5 Y (2 at 2.95, 1 at 2.97 and 2 at 3.30 Å)", "Ir2": "1 Ir at 2.62 Å, 1 Sc at 2.81 Å and 7 Y at 2.90 to 3.25 Å"}, "lowest_mixture_of_other_formulas": [{"formula": "Y5Ir3", "space_group": "P4/ncc", "share_of_atoms": 0.533, "formation_energy_eV_per_atom": -0.832, "structure_is_from": "the Materials Project"}, {"formula": "ScIr", "space_group": "Pm-3m", "share_of_atoms": 0.267, "formation_energy_eV_per_atom": -1.122, "structure_is_from": "the Materials Project"}, {"formula": "YScIr", "space_group": "Pnma", "share_of_atoms": 0.2, "formation_energy_eV_per_atom": -0.846, "structure_is_by_analogy": true}], "energy_above_that_mixture_meV_per_atom": 57}, "notes_on_the_results": {"notes": ["No lower state came from starting with parallel or opposed spins."]}, "run_times": {"relaxation_and_ground_state": ["The learned potential PET-MAD, first guess at the structure, which DFT may not use (10 atoms): 15 s on 4 vCPUs (AMD EPYC).", "Our DFT code, r²SCAN single point, 2 runs (10 atoms): 15 s (48 k-points, spin-polarised) and 15 s (160 k-points, light settings) on 4 vCPUs (AMD EPYC).", "Our DFT code, r²SCAN single point, 9 runs: from 9 s (10 atoms, 160 k-points, spin-polarised, light settings) to 27 s (20 atoms, 80 k-points, spin-polarised, light settings) on 16 vCPUs (AMD EPYC), summing to 2.2 min.", "Our DFT code, r²SCAN relaxation (10 atoms, 200 k-points, 8 steps): 22 s on 16 vCPUs (AMD EPYC).", "Our DFT code, r²SCAN single point with band energies (10 atoms, 240 k-points, bands at 315 k-points): 20 s on 16 vCPUs (AMD EPYC).", "Our DFT code, r²SCAN single point with density of states (10 atoms, 108 k-points, 864-point k-mesh for the density of states): 16 s on 16 vCPUs (AMD EPYC).", "Our DFT code, r²SCAN+SOC single point with density of states (10 atoms, 108 k-points, 864-point k-mesh for the density of states): 37 s on 16 vCPUs (AMD EPYC).", "Together these used 63 vCPU-minutes."]}}